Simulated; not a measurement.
{"reaction": "[TeO(OH)₂(H₂O)₂] + Cl⁻ + H⁺ ⇌ [TeCl(OH)₃(H₂O)₂]", "what": "Exchange of hydroxide, oxide or water for Cl⁻, and a proton, to give Te(IV) with 1 × chloride, at a net charge of 0", "ligand": {"name": "chloride", "as_a_neutral_molecule": "HCl", "SMILES_without_its_movable_protons,_and_with_its_donors_numbered": "[Cl-:1]"}, "about": "An equilibrium in water at 25 °C and infinite dilution, of the sort that decides what wet etches, cleans and polishes dissolve and keep in solution. A complex here has one central atom, and is given in its lowest form found, with whatever number of bound waters that has. Ions and ligands are crossed to fill series, so many of these species would really precipitate, polymerise or react further, or form too slowly to be seen, and none of that is considered.", "series": ["Exchange of hydroxide, oxide or water for Cl⁻, and a proton, to give M(IV) with 1 × chloride, at a net charge of 0", "Exchange of hydroxide, oxide or water for L, with a charge of −1, and a proton, to give Te(IV) with 1 × L, at a net charge of 0", "Exchange of hydroxide, oxide or water for Cl⁻, and a proton, to give Te(IV) with n × chloride, at a net charge of 0", "Exchange of hydroxide, oxide or water for Cl⁻, and a proton, to give Te(IV) with 1 × chloride, at a net charge of q"], "method": {"solvent": "There are two models of the water, both inside a continuum. The fuller one gives each solute 12 explicit outer waters, beyond any that are bound to its centre. The other has no outer waters. The continuum has no hydrogen bonds, and hydrates small or highly charged ions too weakly, so without outer waters a reaction that neutralises charge is often too favourable by many powers of ten.", "structures": "The learned potential OrbMol-v2, with a cheap continuum and corrections from DFT, searched the number of bound waters, the donors, the protons' places, the shape and the conformation. The lowest forms were then relaxed in B3LYP-D4 by PySCF, in C-PCM water with SMD's radii, with def2-SVP on H to F, def2-TZVP on heavier atoms (less the main groups' f functions), and diffuse functions on N, chalcogens and halogens. They were ranked by their free energy in ωB97M-V, the main method, less 8 kJ/mol for each bound water, which is our estimate of its gain from outer waters. The lowest was given outer waters, as were any close second and any likely form with one or two more bound waters, which may last only among outer ones. The lowest of those was then taken, by that method and the potential's vibrations, or by DFT's own where those were in doubt. It's used in every method. The model with no outer waters uses the form from which that cluster was begun, which needn't be its own lowest. Except under its clusters, a species is described below as it is with no outer waters.", "outer_waters": "The learned potential searched about 250 arrangements of the outer waters on that form, and B3LYP-D4 relaxed the whole of the likeliest cluster in which the solute keeps its protons and ligands. Its vibrations are from one-sided differences of DFT's forces, less the potential's estimate of their anharmonic error. A solute X has the chemical potential of X(H₂O)₁₂, less that of (H₂O)₁₂ at a twelfth of the liquid's concentration. One minimum so stands for the liquid's many arrangements. Bound waters may come off as it relaxes, which leaves more than 12 outer ones, and those further ones are subtracted at water's own chemical potential. The solute's conformation isn't searched again among the waters, so it may keep an inner hydrogen bond that they would really open. A free ligand, or an ion with only water's ligands, usually has the mean of two or three independent searches. Any CCSD(T) value with outer waters is ωB97M-V's, plus what CCSD(T) changes in the reaction without them, in which each proton is for this counted as H₃O⁺ less H₂O. There is none if a species has another form among the waters.", "free_energies": "All methods share the terms for nuclear motion: a rigid rotor with B3LYP-D4's unscaled harmonic vibrations, from differences of its forces, with Grimme's free-rotor entropy for modes under about 100 cm⁻¹. Small imaginary wavenumbers, which waters' nearly free turns often give, count as real. The terms include the spin's multiplicity and the symmetry number, which for a complex and its clusters is that of its donors on the nearest ideal polyhedron, halved if it's chiral and its ligand isn't. A linear complex has the whole molecule's, if that is larger. Other forms, conformers and orbital degeneracy aren't counted. Solutes are at 1 mol/L, and water is the pure liquid.", "energies": "Final energies are single points by PySCF, in the def2-TZVPD basis with density fitting, in SMD's continuum of water at 25 °C, with SMD18's radii for Br and I and at least 2 Å for each metal. Elements past Kr have def2's scalar-relativistic core potentials, and there is no other relativity, no spin–orbit coupling and no counterpoise correction. The second continuum is C-PCM, with 1.2 times the van der Waals radii (1.32 Å for H, and at least 2.4 Å for metals) and no surface tensions. The values in a vacuum are on the same structures. There most ions with two or more negative charges don't bind their last electrons, which only the basis holds in. CCSD(T) is a composite estimate of its basis limit in a vacuum, with ωB97M-V's solvation energy added: Hartree–Fock in quadruple zeta, MP2's correlation extrapolated from triple and quadruple zeta (both by PySCF), and Psi4's DLPNO-CCSD(T) less its local MP2 in triple zeta, with its normal cut-offs, but for a tight one on pairs and looser ones on triples. The bases are jun-cc-pV(n+d)Z for H, B to F and Al to Cl, cc-pwCVnZ for the d block, and aug-cc-pwCVnZ less its highest diffuse shell for the heavier p block, with core potentials from Cu on. The d block's outer cores and the heavier p block's d shells are correlated, and other cores are frozen. On 14 small reactions of ours, the local approximation was 0.014 eV (0.6% of their mean size) from canonical CCSD(T) on average, and at most 0.04 eV (3%), and bound every complex a little too weakly.", "water": "With outer waters, a water molecule's chemical potential is the step from (H₂O)₁₂ to (H₂O)₁₃, by the means of about 16 searches of each. Without them, it's that of one molecule in the continuum, at 55.34 mol/L.", "protons": "With outer waters, the proton's chemical potential is calculated, as the step from (H₂O)₁₂ to H⁺(H₂O)₁₂. Without them it isn't calculated: its hydration free energy is −1112.5 kJ/mol, which Tissandier and colleagues derived from measurements (as given by Kelly, Cramer and Truhlar, J. Phys. Chem. B 111, 408).", "properties": "Charges, spins and Wiberg's bond orders are of ωB97M-V's orbitals in SMD, in intrinsic atomic orbitals that are built on the free atoms' Hartree–Fock orbitals. The frontier levels are that calculation's too, where the lowest empty one is often a diffuse state, and the dipole is about the centre of mass.", "tests": "Of 464 species that were searched again with twice the starts, 13 came out over 14 kJ/mol lower with outer waters, which is 2.5 powers of ten in a constant, and 13 as much higher. The largest fall was 25 kJ/mol. Of 925 searches of outer waters on ions that had several, 1 ended over 25 kJ/mol above their middle one, or the lower of two. Such a stray is left out, but wouldn't be noticed in a complex with a ligand, which nearly always has only one. In 189 reactions with no outer waters, ωB97M-V/def2-QZVPPD was 2.9 kJ/mol from the main method on average (4.2% of their free energies' mean size). In 189 reactions with no outer waters, ωB97M-V by Psi4 was 0.9 kJ/mol from the main method on average (1.3% of their free energies' mean size).", "runs": "The runs below include those on rival forms, whose warnings needn't apply to the forms that are used."}, "results": [{"model": "with 12 outer waters", "equation": "[TeO(OH)₂(H₂O)₂] + Cl⁻ + H⁺ ⇌ [TeCl(OH)₃(H₂O)₂]", "known_error": "We found too few measured constants of this sort to check it. As a rough guide, this is the check of our binding constants. Against 553 binding constants that were measured, or follow from measured constants, ωB97M-V's values with 12 outer waters were 2.5 powers of ten off on average (50% of their mean size), with a mean error of +1.8.", "scatter": "Independent searches of one solute's outer waters scatter by about 6 kJ/mol, which here is a standard deviation of about 1.4 in the value.", "log₁₀ K of exchange": {"ωB97M-V": 3.7, "PBE0-D3(BJ)": 2.7, "r²SCAN-D4": 2.5}, "agreement": "The 3 methods agree in sign, and span 1.2, or 32% of ωB97M-V's value. They share the structures and the model of the water, whose errors aren't in that spread."}, {"model": "with no outer waters", "equation": "[TeO(OH)₂(H₂O)] + Cl⁻ + H₂O + H⁺ ⇌ [TeCl(OH)₃(H₂O)₂]", "known_error": "We found too few measured constants of this sort to check it. As a rough guide, this is the check of our binding constants. Against 553 binding constants that were measured, or follow from measured constants, ωB97M-V's values with no outer waters were 9.3 powers of ten off on average (185% of their mean size), with a mean error of +9.3.", "log₁₀ K of exchange": {"ωB97M-V": 5.7, "PBE0-D3(BJ)": 9.5, "r²SCAN-D4": 9.3, "LC-ωPBE-D3(BJ)": 7.7, "CCSD(T)": 6.4}, "agreement": "The 5 methods agree in sign, and span 3.8, or 67% of ωB97M-V's value. They share the structures and the model of the water, whose errors aren't in that spread.", "in_another_continuum": {"ωB97M-V in C-PCM": 5.5}}], "free_energy's_parts_kJ_per_mol": {"ωB97M-V energy in a vacuum": -1515.1, "ωB97M-V SMD solvation": 272.0, "the protons' cited hydration": 1112.5, "B3LYP-D4 nuclear motion, with spin and symmetry": 98.2, "total with no outer waters": -32.3, "ωB97M-V change to the model with outer waters": 11.2, "total with 12 outer waters": -21.2}, "species": [{"species": "[TeO(OH)₂(H₂O)]", "spin": "singlet", "coordination_number": 4, "shape": "seesaw", "opposite_each_other": ["H₂O and OH"], "bonds_to_the_centre": [{"donor": "O", "B3LYP-D4_lengths_Å": [1.839], "ωB97M-V_bond_orders": [1.16]}, {"donor": "OH", "B3LYP-D4_lengths_Å": [1.991, 2.003], "ωB97M-V_bond_orders": [0.7, 0.67]}, {"donor": "H₂O", "B3LYP-D4_lengths_Å": [2.674], "ωB97M-V_bond_orders": [0.1]}], "ωB97M-V_charges_e": {"Te": 2.05, "OH, on average": -0.5, "O": -1.12, "H₂O": 0.07}, "most_positive_proton": {"on": "O", "ωB97M-V_charge_e": 0.423, "B3LYP-D4_bond_length_Å": 0.972}, "ωB97M-V_levels_eV": {"highest filled": -10.32, "lowest empty": 0.553}, "ωB97M-V_dipole_D": 5.35, "ωB97M-V_SMD_solvation_energy_kJ_per_mol": -122.1, "CCSD_T1_diagnostic": 0.0185, "B3LYP-D4_zero_point_energy_kJ_per_mol": 134.7, "symmetry_number": 0.5, "searched": {"relaxations by the learned potential": 264, "constitutions ranked by DFT": 13, "forms that DFT began to relax": 9}, "other_forms": [{"form": "[TeO(OH)₂]", "spin": "singlet", "shape": "trigonal pyramidal", "donors": {"OH": 2, "O": 1}, "free_energy_above_it_with_no_outer_waters_kJ_per_mol": {"ωB97M-V": -7.1, "PBE0-D3(BJ)": -7.2, "r²SCAN-D4": -5.8, "LC-ωPBE-D3(BJ)": -8.9}}, {"form": "[Te(OH)₄]", "spin": "singlet", "shape": "seesaw", "donors": {"OH": 4}, "free_energy_above_it_with_no_outer_waters_kJ_per_mol": {"ωB97M-V": 0.7, "PBE0-D3(BJ)": 0.6, "r²SCAN-D4": -2.0, "LC-ωPBE-D3(BJ)": 0.2}}], "forms_compared_with_outer_waters": {"about": "Each is from its own search, and as DFT left it. Their free energies are by ωB97M-V and the learned potential's vibrations, and are unsure by about 10 kJ/mol. ", "forms": [{"form": "[TeO(OH)₂(H₂O)₂]", "spin": "singlet", "shape": "square pyramidal", "free_energy_kJ_per_mol": 0}, {"form": "[Te(OH)₄(H₂O)]", "spin": "singlet", "shape": "square pyramidal", "donors": {"OH": 4, "H₂O": 1}, "free_energy_kJ_per_mol": 9}]}, "its_clusters_with_outer_waters": [{"its_form_in_this_cluster": {"form": "[TeO(OH)₂(H₂O)₂]", "spin": "singlet", "shape": "square pyramidal", "donors": {"OH": 2, "O": 1, "H₂O": 2}}, "hydrogen_bonds_given_to_the_outer_waters": 6, "hydrogen_bonds_taken_from_them": 5, "ωB97M-V_charge_on_them_e": -0.01, "B3LYP-D4_bonds_to_the_centre_Å": {"O": [1.881], "OH": [1.969, 2.017], "H₂O": [2.571, 2.774]}, "ωB97M-V_chemical_potential_less_that_with_no_outer_waters_kJ_per_mol": 10.4}, {"hydrogen_bonds_given_to_the_outer_waters": 4, "hydrogen_bonds_taken_from_them": 4, "ωB97M-V_charge_on_them_e": 0.01, "B3LYP-D4_bonds_to_the_centre_Å": {"O": [1.868], "OH": [1.957, 2.001], "H₂O": [2.515]}, "ωB97M-V_chemical_potential_less_that_with_no_outer_waters_kJ_per_mol": -7.3}]}, {"species": "Cl⁻", "spin": "singlet", "ωB97M-V_most_negative_donor's_charge_e": -1.0, "ωB97M-V_levels_eV": {"highest filled": -8.9, "lowest empty": 2.17}, "ωB97M-V_dipole_D": 0.0, "ωB97M-V_SMD_solvation_energy_kJ_per_mol": -269.7, "CCSD_T1_diagnostic": 0.0066, "B3LYP-D4_zero_point_energy_kJ_per_mol": 0.0, "symmetry_number": 1, "its_clusters_with_outer_waters": [{"hydrogen_bonds_given_to_the_outer_waters": 0, "hydrogen_bonds_taken_from_them": 4, "ωB97M-V_charge_on_them_e": -0.25, "ωB97M-V_chemical_potential_less_that_with_no_outer_waters_kJ_per_mol": -32.2}, {"hydrogen_bonds_given_to_the_outer_waters": 0, "hydrogen_bonds_taken_from_them": 4, "ωB97M-V_charge_on_them_e": -0.27, "ωB97M-V_chemical_potential_less_that_with_no_outer_waters_kJ_per_mol": -30.5}, {"hydrogen_bonds_given_to_the_outer_waters": 0, "hydrogen_bonds_taken_from_them": 4, "ωB97M-V_charge_on_them_e": -0.26, "ωB97M-V_chemical_potential_less_that_with_no_outer_waters_kJ_per_mol": -31.9}]}, {"species": "[TeCl(OH)₃(H₂O)₂]", "spin": "singlet", "coordination_number": 6, "shape": "distorted octahedral", "opposite_each_other": ["Cl and OH", "H₂O and OH", "H₂O and OH"], "bonds_to_the_centre": [{"donor": "Cl", "B3LYP-D4_lengths_Å": [2.743], "ωB97M-V_bond_orders": [0.33]}, {"donor": "OH", "B3LYP-D4_lengths_Å": [1.974, 1.985, 1.999], "ωB97M-V_bond_orders": [0.73, 0.72, 0.68]}, {"donor": "H₂O", "B3LYP-D4_lengths_Å": [2.732, 2.742], "ωB97M-V_bond_orders": [0.09, 0.09]}], "ωB97M-V_charges_e": {"Te": 2.05, "Cl": -0.72, "H₂O, on average": 0.06, "OH, on average": -0.48}, "most_positive_proton": {"on": "O", "ωB97M-V_charge_e": 0.421, "B3LYP-D4_bond_length_Å": 0.971}, "ωB97M-V_levels_eV": {"highest filled": -9.665, "lowest empty": 0.458}, "ωB97M-V_dipole_D": 12.05, "ωB97M-V_SMD_solvation_energy_kJ_per_mol": -150.6, "CCSD_T1_diagnostic": 0.0142, "B3LYP-D4_zero_point_energy_kJ_per_mol": 228.3, "symmetry_number": 1, "searched": {"relaxations by the learned potential": 132, "constitutions ranked by DFT": 7, "forms that DFT began to relax": 6}, "other_forms": [{"form": "[TeCl(OH)₃(H₂O)]", "spin": "singlet", "shape": "square pyramidal", "donors": {"Cl": 1, "OH": 3, "H₂O": 1}, "free_energy_above_it_with_no_outer_waters_kJ_per_mol": {"ωB97M-V": -9.8, "PBE0-D3(BJ)": -10.3, "r²SCAN-D4": -8.9, "LC-ωPBE-D3(BJ)": -12.1}}, {"form": "[TeCl(OH)₃]", "spin": "singlet", "shape": "seesaw", "donors": {"Cl": 1, "OH": 3}, "free_energy_above_it_with_no_outer_waters_kJ_per_mol": {"ωB97M-V": -17.4, "PBE0-D3(BJ)": -18.3, "r²SCAN-D4": -15.0, "LC-ωPBE-D3(BJ)": -22.2}}], "B3LYP-D4_harmonic_wavenumbers_cm⁻¹": "8i 48 55 67 82 104 119 143 147 155 184 204 235 252 267 286 305 317 337 361 374 532 549 586 953 976 1029 1567 1572 3715 3717 3751 3752 3753 3832 3832", "B3LYP-D4_atoms_Å": "Te 0.000 0.000 0.000; Cl 2.654 0.606 0.336; O -1.193 2.420 0.428; O 0.667 -1.867 -0.084; O -0.600 -0.609 -2.606; O -0.004 0.070 1.973; O -1.812 -0.786 0.308; H -1.361 -0.081 -2.897; H -2.266 -0.899 -0.546; H -1.662 2.674 -0.384; H 1.641 -1.857 -0.126; H -0.899 -1.530 -2.679; H 0.868 0.388 2.272; H -1.894 2.310 1.090", "forms_compared_with_outer_waters": {"about": "Each is from its own search, and as DFT left it. Their free energies are by ωB97M-V and the learned potential's vibrations, and are unsure by about 10 kJ/mol. ", "forms": [{"form": "[TeCl(OH)₃(H₂O)₂]", "spin": "singlet", "shape": "octahedral", "donors": {"Cl": 1, "H₂O": 2, "OH": 3}, "free_energy_kJ_per_mol": 0}, {"form": "[TeCl(OH)₃(H₂O)]", "spin": "singlet", "shape": "square pyramidal", "donors": {"Cl": 1, "OH": 3, "H₂O": 1}, "free_energy_kJ_per_mol": 12}]}, "its_clusters_with_outer_waters": [{"hydrogen_bonds_given_to_the_outer_waters": 7, "hydrogen_bonds_taken_from_them": 7, "ωB97M-V_charge_on_them_e": 0.13, "B3LYP-D4_bonds_to_the_centre_Å": {"Cl": [3.052], "OH": [1.956, 1.973, 1.979], "H₂O": [2.69, 2.71]}, "ωB97M-V_chemical_potential_less_that_with_no_outer_waters_kJ_per_mol": -2.8}], "the_first_cluster's_B3LYP-D4_atoms_Å": "Te 0.000 0.000 0.000; Cl 2.961 0.731 0.100; O -0.957 2.486 0.371; O 0.568 -1.887 -0.089; O -0.666 -0.447 -2.588; O 0.161 -0.054 1.949; O -1.875 -0.578 0.255; H -1.178 0.348 -2.909; H -2.203 -1.133 -0.514; H -0.728 2.888 -0.505; H 1.356 -1.985 -0.704; H -1.342 -1.157 -2.489; H 0.265 0.868 2.332; H -1.933 2.365 0.385; O -2.626 -2.129 -1.781; H -2.387 -3.000 -1.397; H -3.595 -2.073 -1.963; O -5.190 -1.440 -2.371; H -5.018 -0.471 -2.282; H -5.866 -1.638 -1.705; O 1.704 -0.548 -3.788; H 0.764 -0.602 -3.468; H 1.692 -0.799 -4.723; O -0.230 3.327 -2.108; H -0.092 4.262 -2.317; H 0.621 2.864 -2.343; O 2.750 -1.963 -1.667; H 3.184 -1.233 -1.184; H 2.453 -1.540 -2.509; O -4.492 1.235 -2.144; H -5.196 1.869 -2.349; H -4.256 1.396 -1.196; O 2.985 3.007 2.314; H 3.065 2.347 1.590; H 3.154 3.862 1.888; O 0.311 2.488 2.813; H -0.143 2.730 1.976; H 1.250 2.756 2.678; O -1.149 -4.053 -0.489; H -1.444 -4.363 0.381; H -0.548 -3.297 -0.296; O 2.067 2.006 -2.676; H 1.951 1.176 -3.191; H 2.409 1.694 -1.811; O -2.045 1.699 -3.424; H -1.528 2.392 -2.955; H -2.913 1.632 -2.965; O -3.549 1.533 0.385; H -4.125 1.550 1.164; H -3.028 0.691 0.441"}], "run_times": ["a search by a learned potential (OrbMol-v2, with a cheap continuum), with single points by B3LYP-D4 in C-PCM water in PySCF, 2 runs (3 to 9 atoms): 18 to 69 s each on 8 vCPUs (AMD EPYC).", "relaxation of the likeliest forms by B3LYP-D4 in C-PCM water, in PySCF, 2 runs (3 to 9 atoms): 17 to 169 s each on 4 vCPUs (AMD EPYC).", "a search by a learned potential (OrbMol-v2, with a cheap continuum), with single points and forces by B3LYP-D4 in C-PCM water in PySCF, 2 runs (14 to 15 atoms): 129 to 147 s each on 8 vCPUs (AMD EPYC, Intel Xeon).", "relaxation of the likeliest forms by B3LYP-D4 in C-PCM water, in PySCF, 2 runs (14 to 15 atoms): 183 to 243 s each on 8 vCPUs (AMD EPYC).", "vibrations by B3LYP-D4 in C-PCM water, in PySCF, 6 runs (3 to 11 atoms): 5 to 344 s each on 4 vCPUs (AMD EPYC, Intel Xeon).", "def2-TZVPD single points in PySCF, in four functionals in SMD water, and in ωB97M-V also in C-PCM and a vacuum, 13 runs (1 to 14 atoms): 9 to 285 s each on 4 vCPUs (AMD EPYC, Intel Xeon).", "a search for forms with more bound waters by a learned potential (OrbMol-v2, with a cheap continuum), with single points by B3LYP-D4 in C-PCM water in PySCF, 2 runs (14 to 15 atoms): 38 to 74 s each on 8 vCPUs (AMD EPYC, Intel Xeon).", "a search of outer waters by a learned potential (OrbMol-v2, with a cheap continuum), 13 runs (37 to 50 atoms): 419 to 1,063 s each on 32 vCPUs (AMD EPYC, Intel Xeon).", "relaxation with outer waters by B3LYP-D4 in C-PCM water, in PySCF, 13 runs (37 to 50 atoms): 310 to 827 s each on 16 vCPUs (AMD EPYC, Intel Xeon).", "def2-TZVPD single points in PySCF, in three functionals in SMD water, 10 runs (44 to 50 atoms): 617 to 1,222 s each on 16 vCPUs (AMD EPYC).", "vibrations with outer waters by B3LYP-D4 in C-PCM water, in PySCF, 9 runs (37 to 50 atoms): 642 to 1,951 s each on 32 vCPUs (AMD EPYC).", "single point by B3LYP-D4 in C-PCM water, in PySCF (1 atoms): 11 s on 4 vCPUs (AMD EPYC).", "def2-TZVPD single points in PySCF, in three functionals in SMD water, 3 runs (37 atoms): 535 to 639 s each on 8 vCPUs (AMD EPYC, Intel Xeon).", "vibrations by B3LYP-D4 in C-PCM water, in PySCF (14 atoms): 211 s on 16 vCPUs (AMD EPYC)."]}